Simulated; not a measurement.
{"formula": "RhIr2Zn3Ga3", "space_group": "P-62m", "property": "relaxed structure and formation energy", "method": {"name": "r²SCAN", "program": "our DFT code", "known_error": "On alloys and other crystals with few anions or none in our tests, it missed measured formation enthalpies by 0.05 eV per atom and volumes by 1.5% on average. Its competing phases and elements may have used any of our builds. Put on one zero, their energies agreed within 0.13 meV per atom in nine of ten, but about one magnetic run in fifty ended in another state."}, "notes": ["A learned potential took the relaxation's first steps, and DFT finished it. No distortion of lower symmetry was looked for, except any that an order of spins or orbitals brings, so the crystal may be unstable against one.", "The values with spin–orbit coupling rest on a further run, with no atom moved. All the others leave it out. In our tests on six compounds, our DFT code and VASP differed by 0.01 eV per atom on average in the coupling's effect on the formation energy.", "The hull is built from a list of measured and predicted phases of these elements, in the same method. Most of those were relaxed by a learned potential and then loosely by DFT, which in a few left the potential's cell as it was.", "In our tests the cohesive energies of 22 transition metals missed by 0.4 eV per atom on average, and a compound carries its elements' errors in proportion.", "The states at the Fermi level are averaged over about 0.1 eV.", "The formation energy is relative to fcc Rh, fcc Ir, hcp Zn and α-Ga.", "Our list of phases has no other structure of this formula, so none was compared."], "values": {"formation_energy_eV_per_atom": -0.359, "energy_above_hull_meV_per_atom": 109, "cohesive_energy_eV_per_atom": 3.98, "band_gap_eV": 0.0, "states_at_fermi_level_per_eV_per_atom": 0.38, "unenhanced_sommerfeld_coefficient_mJ_per_K2_per_mol_of_atoms": 0.9, "density_g_per_cm3": 11.39, "volume_Å3_per_atom": 14.46, "magnetic_order": "none", "formation_energy_with_spin_orbit_eV_per_atom": -0.347, "band_gap_with_spin_orbit_eV": 0.0, "states_at_fermi_level_with_spin_orbit_per_eV_per_atom": 0.38, "dimensions_of_bonding": 3, "is_polar": false, "nearest_neighbours_Å": {"Rh–Ga": 2.53, "Ir–Ga": 2.55, "Ir–Zn": 2.66}, "neighbours": {"Rh": "6 Ga at 2.53 Å, 3 Zn at 2.73 Å and 2 Rh at 2.97 Å", "Ir": "3 Ga at 2.55 Å, 6 Zn at 2.66 Å and 2 Ir at 2.97 Å", "Zn": "4 Ir at 2.66 Å, 1 Rh at 2.73 Å, 6 Ga (2 at 2.77 and 4 at 2.87 Å) and 2 Zn at 2.97 Å", "Ga": "2 Rh at 2.53 Å, 2 Ir at 2.55 Å, 6 Zn (2 at 2.77 and 4 at 2.87 Å) and 2 Ga at 2.97 Å [anticuboctahedron]"}, "lowest_mixture_of_other_formulas": [{"formula": "IrZnGa2", "space_group": "P4_2/mnm", "share_of_atoms": 0.4, "formation_energy_eV_per_atom": -0.432, "structure_is_from": "our own calculations"}, {"formula": "Ir4Zn9", "space_group": "I4/mmm", "share_of_atoms": 0.289, "formation_energy_eV_per_atom": -0.305, "structure_is_from": "our own calculations"}, {"formula": "Rh4ZnGa3", "space_group": "R-3m", "share_of_atoms": 0.222, "formation_energy_eV_per_atom": -0.732, "structure_is_by_analogy": true}, {"formula": "Ir6ZnGa9", "space_group": "P1", "share_of_atoms": 0.089, "formation_energy_eV_per_atom": -0.505, "structure_is_from": "our own calculations"}], "energy_above_that_mixture_meV_per_atom": 109}, "structure": {"cell": {"a": 7.108, "c": 2.975}, "sites": [["Rh", "1a", 0, 0, 0], ["Ir", "2d", "1/3", "2/3", 0.5], ["Zn", "3f", 0.3841, 0, 0], ["Ga", "3g", 0.7127, 0, 0.5]], "relaxed_in": "r²SCAN", "before_relaxation": {"source": "a calculated one from the Alexandria database", "space_group": "P-62m", "cell": {"a": 7.202, "c": 2.994}, "sites": [["Rh", "1a", 0, 0, 0], ["Ir", "2d", "1/3", "2/3", 0.5], ["Zn", "3f", 0.3843, 0, 0], ["Ga", "3g", 0.7124, 0, 0.5]]}}, "notes_on_the_results": {"notes": ["No lower state came from starting with parallel or opposed spins."]}, "run_times": {"relaxation_and_ground_state": ["The learned potential PET-MAD, first guess at the structure, which DFT may not use (9 atoms): 10 s on 4 vCPUs (AMD EPYC).", "Our DFT code, r²SCAN single point, 10 runs: from 7 s (9 atoms, 300 k-points, light settings) to 56 s (18 atoms, 150 k-points, spin-polarised, light settings) on 4 vCPUs (Intel Xeon), summing to 4.2 min.", "Our DFT code, r²SCAN single point (18 atoms, 216 k-points, spin-polarised, light settings): 18 s on 16 vCPUs (AMD EPYC).", "Our DFT code, r²SCAN relaxation (9 atoms, 351 k-points, 5 steps): 16 s on 4 vCPUs (Intel Xeon).", "Our DFT code, r²SCAN relaxation (9 atoms, 833 k-points, 4 steps): 14 s on 16 vCPUs (Intel Xeon).", "Our DFT code, r²SCAN single point with band energies (9 atoms, 468 k-points, bands at 176 k-points): 14 s on 16 vCPUs (Intel Xeon).", "Our DFT code, r²SCAN single point with density of states (9 atoms, 160 k-points, 1,280-point k-mesh for the density of states): 30 s on 4 vCPUs (Intel Xeon).", "Our DFT code, r²SCAN+SOC single point with density of states (9 atoms, 160 k-points, 1,280-point k-mesh for the density of states): 13 s on 16 vCPUs (AMD EPYC).", "Together these used 36 vCPU-minutes."]}}